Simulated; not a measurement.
{"formula": "CuZnPdF6", "space_group": "C2/c", "property": "electric field gradients and quadrupole couplings", "method": {"name": "r²SCAN+U (U = 3 eV on Cu)", "program": "dft", "known_error": "In our tests on 74 crystals, none a known magnet or with a U, 83 quadrupole couplings lay typically 10% from the measured ones, but small ones can be far off, and in four salts with nearly degenerate d orbitals Fe's Mössbauer splittings were mostly 1.6 to 3 times too large."}, "notes": ["The gradients are for atoms at rest. Vzz is the tensor's principal value of largest size. A coupling is the size of eQVzz/h, for the isotope's tabulated quadrupole moment Q (Stone, IAEA, INDC(NDS)-0833, 2021). A site's number counts its element's sites in the structure's order.", "The gradients are those of the magnetic state, whose order, uneven filling of the orbitals or slight distortion can give a site a gradient or an asymmetry that the structure's symmetry forbids. Where it makes a site's atoms differ, the largest is given. An NQR line leaves out the hyperfine field of that order, which would split it.", "The remaining notes are on the crystal's structure and ground state.", "r²SCAN+U can choose the wrong magnetic order, or give one to a crystal that really has none.", "Where Cu is beyond divalent, the gap and the moments can be false: r²SCAN with a U gave both to LaCuO₃, whose films are paramagnetic metals (Wang et al., arXiv:2504.07369, 2025).", "With a U, an order of the d orbitals can distort a crystal far more than it really does."], "caution": "Some of these results are doubtful; see the notes after them.", "values": {"sites": {"Cu": {"Vzz_1e21_V_per_m2": -26.9, "asymmetry": 0.04, "Vzz_axis": "at 88° to its shortest bond (to F)", "isotope": "63Cu", "quadrupole_coupling_size_MHz": 143, "highest_NQR_line_MHz": 71.6}, "Zn": {"Vzz_1e21_V_per_m2": 2.84, "asymmetry": 0.34, "isotope": "67Zn", "quadrupole_coupling_size_MHz": 8.38, "highest_NQR_line_MHz": 2.46}, "Pd": {"Vzz_1e21_V_per_m2": null}, "F1": {"Vzz_1e21_V_per_m2": -9.85, "asymmetry": 0.73}, "F2": {"Vzz_1e21_V_per_m2": 9.61, "asymmetry": 0.85}, "F3": {"Vzz_1e21_V_per_m2": -10.2, "asymmetry": 0.64}}}, "structure": {"cell": {"a": 5.38, "b": 8.85, "c": 9.219, "beta": 92.05}, "sites": [["Cu", "4e", 0, 0.3285, 0.25], ["Zn", "4e", 0, 0.6675, 0.25], ["Pd", "4a", 0, 0, 0], ["F", "8f", 0.1513, 0.4906, 0.3646], ["F", "8f", 0.1602, 0.1767, 0.8741], ["F", "8f", 0.1717, 0.1721, 0.3613]], "relaxed_in": "r²SCAN+U (U = 3 eV on Cu)", "starting_structure": "a calculated one from the Alexandria database"}, "ground_state": {"method": "r²SCAN+U", "program": "dft", "energy_above_hull_meV_per_atom": 30, "magnetic_order": "ferrimagnetic"}, "notes_on_the_results": {"notes": ["In 10²¹ V/m², Vzz comes out as −6.32 (asymmetry 0.19) at Pd. That isn't given as a value, since it's what is left of large parts that cancel, on which our codes have disagreed.", "By Löwdin's projections, Cu's d orbitals hold 9.16 electrons, and dxy + dx²−y² − (dxz + dyz)/2 − dz² is −0.78, with z along the axis of Vzz. These counts move charge from anions to cations, so they compare only between sites with like neighbours, and to about 0.03 electron. A positive imbalance makes Vzz more positive, but uneven p orbitals, which aren't counted, often outweigh it.", "Where the asymmetry is near 1, Vzz's sign and axis say little.", "The remaining notes are on the crystal's structure and ground state.", "The crystal's relaxation began in space group P-31c with 18 atoms in the primitive cell, and didn't keep that symmetry.", "The electrons with a U may settle in several states, and this is the lowest that a search found in this cell.", "The crystal has moments on Pd, which has no U, and in our tests on such compounds the gap in r²SCAN+U was typically a third of HSE06's."]}, "run_times": {"this_property": ["r²SCAN+U single point with electric field gradients (18 atoms, 192 k-points, spin-polarised): 55 s on 16 vCPUs (AMD EPYC).", "r²SCAN+U single point (18 atoms, 192 k-points, spin-polarised): 55 s on 16 vCPUs (AMD EPYC).", "Together these used 29 vCPU-minutes."]}}